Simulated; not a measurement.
{"formula": "KMgAlSb2", "space_group": "C2/m", "property": "spin–orbit splittings at the band edges", "method": {"name": "r²SCAN with spin–orbit coupling", "program": "dft", "known_error": "In our tests on 11 semiconductors with no atom heavier than tellurium, r²SCAN's split-off energies were typically 5% under the measured ones (in Carrier and Wei, arXiv:cond-mat/0403409), while its gaps are usually too narrow, and its spin splittings have had only one test against measurement (Sakano et al., arXiv:1205.3005)."}, "notes": ["The bands, and so the gap, were made self-consistent with spin–orbit coupling, with no atom moved.", "The crystal has an inversion, which with time reversal keeps every level twofold, so no band's spins are split.", "Coordinates of k are in the reciprocal axes of the conventional cell.", "The remaining notes are on the crystal's structure and ground state.", "Without spin–orbit coupling, a narrow gap in r²SCAN+rVV10 of a compound of Sb, Te, Hg or Tl can be too wide as well as too narrow.", "With spin–orbit coupling a gap in r²SCAN+rVV10 is usually too narrow, so it needn't be nearer the real one than the gap without."], "structure": {"cell": {"a": 14.619, "b": 4.457, "c": 11.337, "beta": 122.9}, "sites": [["K", "4i", 0.177, 0, 0.1344], ["Mg", "4i", 0.3553, 0, 0.5819], ["Al", "4i", 0.0374, 0, 0.6894], ["Sb", "4i", 0.1582, 0, 0.576], ["Sb", "4i", 0.4439, 0, 0.1606]], "relaxed_in": "r²SCAN+rVV10", "starting_structure": "a calculated one from the Alexandria database"}, "values": {"r²SCAN_gap_without_the_coupling_eV": 1.17, "r²SCAN_gap_with_the_coupling_eV": 1.0, "valence_top_at": "Γ", "conduction_bottom_at": "zone-boundary point k = (1, 0, 0)", "valence_spin_splitting_meV": 0, "valence_spin_splitting_coefficient_α_eV_Å": 0, "conduction_spin_splitting_meV": 0, "conduction_spin_splitting_coefficient_α_eV_Å": 0}, "ground_state": {"method": "r²SCAN+rVV10", "program": "dft", "energy_above_hull_meV_per_atom": 54, "magnetic_order": "none"}, "notes_on_the_results": {"notes": ["Without the coupling, neither edge is a threefold level that lies clear of the other bands, so no split-off energy is given."]}, "run_times": {"this_property": ["r²SCAN single point, 2 runs (10 atoms): 8 s (30 k-points) and 22 s (120 k-points) on 4 vCPUs (Intel Xeon).", "r²SCAN single point with band energies (10 atoms, 30 k-points, bands at 84 k-points): 14 s on 16 vCPUs (Intel Xeon).", "r²SCAN single point with band energies (10 atoms, 30 k-points, bands at 23 k-points): 17 s on 4 vCPUs (Intel Xeon).", "r²SCAN+SOC single point with band energies (10 atoms, 30 k-points, with a search for the band edges over many further k-points): 6 s on 16 vCPUs (AMD EPYC).", "Together these used 8.5 vCPU-minutes."]}}